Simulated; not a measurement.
{"formula": "Sn3Te", "space_group": "P4/mmm", "property": "plasma frequency and Fermi velocity", "method": {"name": "r²SCAN+rVV10", "program": "The DFT code and BoltzTraP2 26.3.1", "known_error": "In our tests on 28 metals, its plasma frequencies missed the measured ones by 13% in the median and were mostly too high, most of all in the magnets Fe and FeSn, at 1.7 and 2.6 times the measured."}, "notes": ["BoltzTraP2 interpolated the bands from 396 irreducible k-points. The sums over the Fermi surface are at 300 K, without spin–orbit coupling. The plasma frequency is Drude's, unscreened. All electrons are taken to have one mean free path λ, which isn't calculated. Correlations that make electrons heavier are left out."], "structure": {"cell": {"a": 4.361, "c": 6.198}, "sites": [["Sn", "1a", 0, 0, 0], ["Sn", "1b", 0, 0, 0.5], ["Sn", "1c", 0.5, 0.5, 0], ["Te", "1d", 0.5, 0.5, 0.5]], "relaxed_in": "r²SCAN+rVV10", "starting_structure": "a calculated one from the Alexandria database"}, "values": {"plasma_frequency_eV": 6.61, "rms_fermi_velocity_1e5_m_per_s": 11.5, "resistivity_times_mean_free_path_1e-16_ohm_m2": 13.9, "lowest_plasma_frequency_eV": 6.43, "highest_plasma_frequency_eV": 6.96, "resistivity_times_mean_free_path_along_best_axis_1e-16_ohm_m2": 12.9, "resistivity_times_mean_free_path_along_worst_axis_1e-16_ohm_m2": 14.6}, "ground_state": {"method": "r²SCAN+rVV10", "program": "dft", "energy_above_hull_meV_per_atom": 67, "magnetic_order": "none"}, "notes_on_the_results": {"notes": ["The plasma frequency is 6.43 eV in the ab plane and 6.96 along c, with a root mean square of 6.61. On their own k-mesh, these sums have 0.37 states per eV and atom at the Fermi level.", "The resistivity times λ is 14.6 × 10⁻¹⁶ Ω m² in the ab plane and 12.9 along c, with a harmonic mean of 13.9."]}, "run_times": {"this_property": ["r²SCAN+rVV10 single point with band energies, 2 runs (4 atoms, 392 k-points): 11 s (bands at 75 k-points) and 13 s (bands at 168 k-points) on 4 vCPUs (AMD EPYC).", "r²SCAN+rVV10 single point with band energies, 3 runs (4 atoms, 392 k-points): from 7 s to 7 s (both of those: bands at 320 k-points) on 16 vCPUs (AMD EPYC), summing to 21 s.", "BoltzTraP2, band interpolation and Boltzmann transport, 3 runs (4 atoms, 3 bands): from 11 s (75 irreducible k-points) to 11 s (396 irreducible k-points) on 4 vCPUs (AMD EPYC), summing to 33 s.", "Together these used 9.4 vCPU-minutes."]}}